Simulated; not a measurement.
{"series": "Ions by the loss of X from Zn(NEtMe)X, in the gas", "what_changes": "the ligand X", "about": "These values are gathered from the members' own records, and the series may have further members that aren't given here. A pair of members is compared in the methods that have both. The methods disagree on it if two put it in opposite orders, each by more than any stated margin, and it's otherwise too close to tell if one is within that margin. Signs are counted likewise. A percentage is null where the mean size is within the margin. Agreement between methods doesn't show that they're right.", "quantities": [{"quantity": "the threshold at 0 K of dissociative attachment, with the electron on what is lost, in eV", "methods_and_checks": ["A threshold is the least energy that an electron has to bring for the parts at rest, with no barrier or resonance calculated, and a negative one means that the step gives out energy. Single points in PySCF, in a triple-zeta basis with diffuse functions (quadruple zeta for CCSD(T)), on ωB97X-D3(BJ) structures, with a shared spin–orbit shift and, unless the value is vertical, zero-point energy. A member may never have been made. Each ion has the lowest form that any start reached. Other isomers weren't searched for, and may lie lower. Thresholds of attachment aren't checked against measurements."], "members": [{"member": "e⁻ + ZnH(NEtMe) → Zn(NEtMe) + H⁻ (X = H)", "ωB97M-V": 2.77, "PBE0-D3(BJ)": 2.78, "r²SCAN-D4": 2.75, "B2GP-PLYP-D3(BJ)": 2.9, "CCSD(T)": 2.8}, {"member": "e⁻ + ZnMe(NEtMe) → Zn(NEtMe) + CH3⁻ (X = Me)", "ωB97M-V": 3.24, "PBE0-D3(BJ)": 3.24, "r²SCAN-D4": 3.18, "B2GP-PLYP-D3(BJ)": 3.24, "CCSD(T)": 3.29}, {"member": "e⁻ + ZnEt(NEtMe) → Zn(NEtMe) + C2H5⁻ (X = Et)", "ωB97M-V": 3.26, "PBE0-D3(BJ)": 3.27, "r²SCAN-D4": 3.2, "B2GP-PLYP-D3(BJ)": 3.28}, {"member": "e⁻ + ZnCl(NEtMe) → Zn(NEtMe) + Cl⁻ (X = Cl)", "ωB97M-V": 1.07, "PBE0-D3(BJ)": 1.05, "r²SCAN-D4": 1.02, "B2GP-PLYP-D3(BJ)": 1.06, "CCSD(T)": 1.17}, {"member": "e⁻ + Zn(NEtMe)2 → Zn(NEtMe) + NEtMe⁻ (X = NEtMe, ethylmethylamido)", "ωB97M-V": 2.49, "PBE0-D3(BJ)": 2.41, "r²SCAN-D4": 2.33, "B2GP-PLYP-D3(BJ)": 2.5}], "agreement": {"margin": 0.05, "all methods": {"on_each_member's_sign": {"agree": 5, "disagree": 0}, "on_each_pair's_order": {"agree": 9, "disagree": 0, "too_close_to_tell": 1}}, "PBE0-D3(BJ) against ωB97M-V": {"on_each_member's_sign": {"agree": 5, "disagree": 0}, "on_each_pair's_order": {"agree": 9, "disagree": 0, "too_close_to_tell": 1}, "mean_difference": -0.016, "mean_absolute_difference_as_percent_of_the_mean_size": 0.9, "mean_absolute_difference_in_changes_between_members_as_percent_of_their_mean_size": 4.1}, "r²SCAN-D4 against ωB97M-V": {"on_each_member's_sign": {"agree": 5, "disagree": 0}, "on_each_pair's_order": {"agree": 9, "disagree": 0, "too_close_to_tell": 1}, "mean_difference": -0.07, "mean_absolute_difference_as_percent_of_the_mean_size": 2.7, "mean_absolute_difference_in_changes_between_members_as_percent_of_their_mean_size": 5.7}, "B2GP-PLYP-D3(BJ) against ωB97M-V": {"on_each_member's_sign": {"agree": 5, "disagree": 0}, "on_each_pair's_order": {"agree": 9, "disagree": 0, "too_close_to_tell": 1}, "mean_difference": 0.03, "mean_absolute_difference_as_percent_of_the_mean_size": 1.3, "mean_absolute_difference_in_changes_between_members_as_percent_of_their_mean_size": 5.8}, "CCSD(T) against ωB97M-V": {"on_each_member's_sign": {"agree": 3, "disagree": 0}, "on_each_pair's_order": {"agree": 3, "disagree": 0}, "mean_difference": 0.06, "mean_absolute_difference_as_percent_of_the_mean_size": 2.5, "mean_absolute_difference_in_changes_between_members_as_percent_of_their_mean_size": 3.2}}}, {"quantity": "the threshold at 0 K of dissociative ionisation, in eV", "methods_and_checks": ["A threshold is the least energy that an electron has to bring for the parts at rest, with no barrier or resonance calculated, and a negative one means that the step gives out energy. Single points in PySCF, in a triple-zeta basis with diffuse functions (quadruple zeta for CCSD(T)), on ωB97X-D3(BJ) structures, with a shared spin–orbit shift and, unless the value is vertical, zero-point energy. A member may never have been made. Each ion has the lowest form that any start reached. Other isomers weren't searched for, and may lie lower. The check that follows covers only the members that are marked as within it. On 16 measured thresholds of dissociative ionisation (of halomethanes, three hydrides and three carbonyls), ωB97M-V is off by a mean of 0.25 eV (2.1%), which passes the limit of 3% that was set beforehand, as do its trends."], "members": [{"member": "e⁻ + ZnH(NEtMe) → Zn(NEtMe)⁺ + H + 2 e⁻ (X = H)", "note": "In ωB97M-V the form found of Zn(NEtMe)⁺ lies 1.65 eV above Zn and NEtMe⁺ (rearranged), so it's at best metastable, and a loose complex of those would be lower.", "ωB97M-V": 10.72, "PBE0-D3(BJ)": 10.4, "r²SCAN-D4": 10.49, "B2GP-PLYP-D3(BJ)": 10.58, "CCSD(T)": 10.82}, {"member": "e⁻ + ZnMe(NEtMe) → Zn(NEtMe)⁺ + CH3 + 2 e⁻ (X = Me)", "note": "In ωB97M-V the form found of Zn(NEtMe)⁺ lies 1.65 eV above Zn and NEtMe⁺ (rearranged), so it's at best metastable, and a loose complex of those would be lower.", "ωB97M-V": 10.48, "PBE0-D3(BJ)": 10.21, "r²SCAN-D4": 10.1, "B2GP-PLYP-D3(BJ)": 10.36, "CCSD(T)": 10.64}, {"member": "e⁻ + ZnEt(NEtMe) → Zn(NEtMe)⁺ + C2H5 + 2 e⁻ (X = Et)", "note": "In ωB97M-V the form found of Zn(NEtMe)⁺ lies 1.65 eV above Zn and NEtMe⁺ (rearranged), so it's at best metastable, and a loose complex of those would be lower.", "ωB97M-V": 10.2, "PBE0-D3(BJ)": 9.92, "r²SCAN-D4": 9.82, "B2GP-PLYP-D3(BJ)": 10.11}, {"member": "e⁻ + ZnCl(NEtMe) → Zn(NEtMe)⁺ + Cl + 2 e⁻ (X = Cl)", "note": "In ωB97M-V the form found of Zn(NEtMe)⁺ lies 1.65 eV above Zn and NEtMe⁺ (rearranged), so it's at best metastable, and a loose complex of those would be lower.", "ωB97M-V": 11.84, "PBE0-D3(BJ)": 11.61, "r²SCAN-D4": 11.65, "B2GP-PLYP-D3(BJ)": 11.74, "CCSD(T)": 11.99}, {"member": "e⁻ + Zn(NEtMe)2 → Zn(NEtMe)⁺ + NEtMe + 2 e⁻ (X = NEtMe, ethylmethylamido)", "note": "In ωB97M-V the form found of Zn(NEtMe)⁺ lies 1.65 eV above Zn and NEtMe⁺ (rearranged), so it's at best metastable, and a loose complex of those would be lower.", "ωB97M-V": 10.23, "PBE0-D3(BJ)": 9.94, "r²SCAN-D4": 9.89, "B2GP-PLYP-D3(BJ)": 10.24}], "agreement": {"margin": 0.05, "all methods": {"on_each_member's_sign": {"agree": 5, "disagree": 0}, "on_each_pair's_order": {"agree": 9, "disagree": 0, "too_close_to_tell": 1}}, "PBE0-D3(BJ) against ωB97M-V": {"on_each_member's_sign": {"agree": 5, "disagree": 0}, "on_each_pair's_order": {"agree": 9, "disagree": 0, "too_close_to_tell": 1}, "mean_difference": -0.278, "mean_absolute_difference_as_percent_of_the_mean_size": 2.6, "mean_absolute_difference_in_changes_between_members_as_percent_of_their_mean_size": 5.3}, "r²SCAN-D4 against ωB97M-V": {"on_each_member's_sign": {"agree": 5, "disagree": 0}, "on_each_pair's_order": {"agree": 9, "disagree": 0, "too_close_to_tell": 1}, "mean_difference": -0.304, "mean_absolute_difference_as_percent_of_the_mean_size": 2.8, "mean_absolute_difference_in_changes_between_members_as_percent_of_their_mean_size": 14.1}, "B2GP-PLYP-D3(BJ) against ωB97M-V": {"on_each_member's_sign": {"agree": 5, "disagree": 0}, "on_each_pair's_order": {"agree": 9, "disagree": 0, "too_close_to_tell": 1}, "mean_difference": -0.088, "mean_absolute_difference_as_percent_of_the_mean_size": 0.9, "mean_absolute_difference_in_changes_between_members_as_percent_of_their_mean_size": 8.8}, "CCSD(T) against ωB97M-V": {"on_each_member's_sign": {"agree": 3, "disagree": 0}, "on_each_pair's_order": {"agree": 3, "disagree": 0}, "mean_difference": 0.137, "mean_absolute_difference_as_percent_of_the_mean_size": 1.2, "mean_absolute_difference_in_changes_between_members_as_percent_of_their_mean_size": 4.4}}}, {"quantity": "the threshold at 0 K of dissociative attachment, with the electron on what remains, in eV", "methods_and_checks": ["A threshold is the least energy that an electron has to bring for the parts at rest, with no barrier or resonance calculated, and a negative one means that the step gives out energy. Single points in PySCF, in a triple-zeta basis with diffuse functions (quadruple zeta for CCSD(T)), on ωB97X-D3(BJ) structures, with a shared spin–orbit shift and, unless the value is vertical, zero-point energy. A member may never have been made. Each ion has the lowest form that any start reached. Other isomers weren't searched for, and may lie lower. Thresholds of attachment aren't checked against measurements."], "members": [{"member": "e⁻ + ZnH(NEtMe) → Zn(NEtMe)⁻ + H (X = H)", "ωB97M-V": 2.15, "PBE0-D3(BJ)": 2.06, "r²SCAN-D4": 2.11, "B2GP-PLYP-D3(BJ)": 2.1, "CCSD(T)": 2.15}, {"member": "e⁻ + ZnMe(NEtMe) → Zn(NEtMe)⁻ + CH3 (X = Me)", "ωB97M-V": 1.91, "PBE0-D3(BJ)": 1.86, "r²SCAN-D4": 1.73, "B2GP-PLYP-D3(BJ)": 1.88, "CCSD(T)": 1.97}, {"member": "e⁻ + ZnEt(NEtMe) → Zn(NEtMe)⁻ + C2H5 (X = Et)", "ωB97M-V": 1.63, "PBE0-D3(BJ)": 1.57, "r²SCAN-D4": 1.45, "B2GP-PLYP-D3(BJ)": 1.63}, {"member": "e⁻ + ZnCl(NEtMe) → Zn(NEtMe)⁻ + Cl (X = Cl)", "ωB97M-V": 3.27, "PBE0-D3(BJ)": 3.27, "r²SCAN-D4": 3.27, "B2GP-PLYP-D3(BJ)": 3.26, "CCSD(T)": 3.32}, {"member": "e⁻ + Zn(NEtMe)2 → Zn(NEtMe)⁻ + NEtMe (X = NEtMe, ethylmethylamido)", "ωB97M-V": 1.67, "PBE0-D3(BJ)": 1.6, "r²SCAN-D4": 1.52, "B2GP-PLYP-D3(BJ)": 1.76}], "agreement": {"margin": 0.05, "all methods": {"on_each_member's_sign": {"agree": 5, "disagree": 0}, "on_each_pair's_order": {"agree": 9, "disagree": 0, "too_close_to_tell": 1}}, "PBE0-D3(BJ) against ωB97M-V": {"on_each_member's_sign": {"agree": 5, "disagree": 0}, "on_each_pair's_order": {"agree": 9, "disagree": 0, "too_close_to_tell": 1}, "mean_difference": -0.054, "mean_absolute_difference_as_percent_of_the_mean_size": 2.5, "mean_absolute_difference_in_changes_between_members_as_percent_of_their_mean_size": 5.3}, "r²SCAN-D4 against ωB97M-V": {"on_each_member's_sign": {"agree": 5, "disagree": 0}, "on_each_pair's_order": {"agree": 9, "disagree": 0, "too_close_to_tell": 1}, "mean_difference": -0.11, "mean_absolute_difference_as_percent_of_the_mean_size": 5.2, "mean_absolute_difference_in_changes_between_members_as_percent_of_their_mean_size": 13.3}, "B2GP-PLYP-D3(BJ) against ωB97M-V": {"on_each_member's_sign": {"agree": 5, "disagree": 0}, "on_each_pair's_order": {"agree": 9, "disagree": 0, "too_close_to_tell": 1}, "mean_difference": 0.0, "mean_absolute_difference_as_percent_of_the_mean_size": 1.7, "mean_absolute_difference_in_changes_between_members_as_percent_of_their_mean_size": 8.2}, "CCSD(T) against ωB97M-V": {"on_each_member's_sign": {"agree": 3, "disagree": 0}, "on_each_pair's_order": {"agree": 3, "disagree": 0}, "mean_difference": 0.0367, "mean_absolute_difference_as_percent_of_the_mean_size": 1.5, "mean_absolute_difference_in_changes_between_members_as_percent_of_their_mean_size": 4.4}}}]}